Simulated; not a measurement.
{"formula": "Tl2Ti2O7", "space_group": "C2/m", "property": "band gap", "method": {"name": "HSE06, without phonons or spin–orbit coupling, but for the values that name the coupling", "program": "dft", "known_error": "In our tests on 25 oxides of early transition metals to which it gave 2 to 4 eV, HSE06 missed the measured gap, mostly an edge of absorption, by 0.4 eV on average, and was usually too wide."}, "notes": ["The change that spin–orbit coupling makes to the gap is from HSE06 made self-consistent with it.", "Coordinates of k are in the reciprocal axes of the conventional cell."], "structure": {"cell": {"a": 6.656, "b": 9.317, "c": 5.272, "beta": 100.8}, "sites": [["Tl", "4g", 0, 0.309, 0], ["Ti", "4i", 0.2473, 0, 0.4038], ["O", "2c", 0, 0, 0.5], ["O", "4i", 0.4282, 0, 0.7189], ["O", "8j", 0.2345, 0.1658, 0.2134]], "relaxed_in": "r²SCAN", "starting_structure": "a calculated one, made by putting other elements into a structure from the Materials Project or the Crystallography Open Database and relaxing it with the learned potential PET-OMat"}, "values": {"band_gap_eV": 3.16, "gap_type": "indirect", "valence_top_at": "zone-boundary point k = (0, 1, 0)", "conduction_bottom_at": "Γ", "least_direct_gap_eV": 3.24, "least_direct_gap_at": "Γ", "band_gap_with_spin_orbit_eV": 3.15, "least_direct_gap_with_spin_orbit_eV": 3.25}, "ground_state": {"method": "r²SCAN", "program": "dft", "energy_above_hull_meV_per_atom": 61, "band_gap_eV": 2.19, "band_gap_with_spin_orbit_eV": 2.19, "magnetic_order": "none"}, "run_times": {"this_property": ["HSE06 single point with band energies (11 atoms, 75 k-points, bands at 5 k-points): 38 s on 16 vCPUs (Intel Xeon).", "HSE06 single point (11 atoms, 24 k-points): 10 s on 16 vCPUs (Intel Xeon).", "HSE06+SOC single point (11 atoms, 24 k-points): 30 s on 16 vCPUs (Intel Xeon 6975P-C).", "Together these used 21 vCPU-minutes."]}}